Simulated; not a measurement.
{"formula": "GaSe", "space_group": "P6_3mc", "property": "vacancy", "of": {"defect": "Ga vacancy", "site": ["Ga", "2a", 0, 0, 0.0756], "charge": 0}, "method": {"name": "r²SCAN+rVV10 supercell, relaxed in a fixed cell", "program": "dft", "known_error": "In 25 pure metals the vacancy's energy was 0.3 eV from the measured one on average and up to 1.1 eV off, and five vacancies other than O's in compounds with a gap were 0.2 to 1.1 eV too low; no alloy or metallic compound was checked, and of magnetic compounds only two oxides, whose O vacancies were 0.3 and 0.9 eV too high."}, "notes": ["It is in a supercell of 112 atoms that repeats every 9.9 Å.", "In the compound the chemical potential of Ga is at most its element's, and wherever it is lower, the vacancy costs less by as much.", "Only the neutral defect was calculated, though in a crystal with a gap a charged one may cost less.", "An element's sites are numbered in the order in which the structure lists them.", "The remaining notes are on the crystal's structure and ground state.", "The gap in r²SCAN+rVV10 is typically 20 to 30% too narrow, by our tests."], "values": {"formation_energy_with_its_atom_put_in_its_element_eV": 2.66, "the_same_with_no_atom_moved_eV": 3.91, "element_as": "α-Ga (space group Cmce)", "change_of_net_moment_muB": null}, "structure": {"cell": {"a": 3.755, "c": 32.175}, "sites": [["Ga", "2a", 0, 0, 0], ["Ga", "2a", 0, 0, 0.0756], ["Ga", "2b", "1/3", "2/3", 0.2496], ["Ga", "2b", "1/3", "2/3", 0.3252], ["Se", "2a", 0, 0, 0.2137], ["Se", "2a", 0, 0, 0.3612], ["Se", "2b", "1/3", "2/3", 0.464], ["Se", "2b", "1/3", "2/3", 0.6116]], "relaxed_in": "r²SCAN+rVV10", "starting_structure": "a measured one from the Crystallography Open Database"}, "ground_state": {"method": "r²SCAN+rVV10", "program": "dft", "energy_above_hull_meV_per_atom": 0, "magnetic_order": "none"}, "notes_on_the_results": {"notes": ["Of the sites that DFT relaxed, the cheapest is Ga2.", "Relaxing moves the nearest atoms: 1 Ga by 0.31 Å inwards; 3 Se by between 0.91 Å inwards and 0.07 Å outwards. The only distance that shortens by 0.4 Å or more, to under 3.6 Å, is Ga–Se, from 4.19 to 2.53 Å.", "It has no moment in this cell, where both spins share an odd number of electrons equally, though a lone vacancy would have at least one unpaired. The crystal's gap in r²SCAN+rVV10 is 1.44 eV, and the vacancy leaves 1.0 empty states about 0.1 eV above the valence band.", "A learned potential (PET-OMat) gave DFT its first guesses. It also pushed the atoms around this vacancy to look for other minima, and the lowest that it reached in that way led DFT to the form that counts. Such a search can miss a still lower one. Three further starting structures for DFT, on three of the sites, had a new bond between two of the vacancy's anions. Those gave no clearly lower form. Also relaxed: Ga3 from a starting structure with bonded anions, 0.01 eV higher (its largest move is Se's 1.14 Å and its shortest new contact is Ga–Se at 2.54 Å); Ga1 from a starting structure with bonded anions, 0.01 eV higher (its largest move is Se's 1.16 Å and its shortest new contact is Ga–Se at 2.53 Å); Ga2 from a starting structure with bonded anions, 0.13 eV higher (its largest move is Ga's 0.89 Å and its shortest new contact is Ga–Se at 2.73 Å); Ga1 from its first guess, 0.15 eV higher; Ga2 from its first guess, 0.15 eV higher; Ga3 from its first guess, 0.15 eV higher; Ga4, 0.15 eV higher."]}, "run_times": {"this_property": ["Choice of a supercell: 1 s on 16 vCPUs (Intel Xeon).", "The learned potential PET-OMat, relaxations of a supercell with a vacancy (111 atoms, 4 defect positions): 2.0 min on 16 vCPUs (Intel Xeon).", "r²SCAN+rVV10 relaxation in a fixed cell, 13 runs (4 k-points): from 48 s (111 atoms, 4 steps) to 4.4 min (111 atoms, 11 steps) on 16 vCPUs (AMD EPYC), summing to 32 min.", "r²SCAN+rVV10 single point, 33 runs: from 21 s (16 atoms, 63 k-points) to 3.5 min (111 atoms, 4 k-points, spin-polarised) on 16 vCPUs (AMD EPYC), summing to 67 min.", "r²SCAN+rVV10 single point (16 atoms, 28 k-points): 30 s on 4 vCPUs (AMD EPYC).", "Together these used 27 vCPU-hours.", "Its runs, timed or not, include those on the perfect crystal, but not any shared ones behind its element's energy."]}}